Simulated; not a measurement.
{"formula": "Cs2N2Br", "space_group": "C2/m", "property": "magnetic ground state among collinear orders", "method": {"name": "r²SCAN+rVV10", "program": "dft", "known_error": "On insulators without a U in our tests, it told rightly whether a magnet has a net moment or is an antiferromagnet in 124 of 135, missed measured ordered moments by 0.4 μB on average, and gave an order to 9 of 22 that really have none. Its competing phases and elements may have used any of our builds. Put on one zero, their energies agreed within 0.13 meV per atom in nine of ten, but about one magnetic run in fifty ended in another state."}, "notes": ["The moments are spins alone, and a site's is that within a sphere whose radius is about 0.4 of its atom's shortest bond."], "caution": "Some of these results are doubtful; see the notes after them.", "values": {"magnetic_order": "antiferromagnetic", "kind_of_order_is_decided_in_this_method": true, "net_moment_μB_per_formula_unit": 0.0, "site_moments_μB": {"N": [0.11, -0.11]}, "list_of_orders": [{"order": "the ground state's order", "energy_meV_per_magnetic_atom": -12.7}, {"order": "parallel spins", "energy_meV_per_magnetic_atom": 0}, {"order": "no moments", "energy_meV_per_magnetic_atom": 31}]}, "structure": {"cell": {"a": 8.342, "b": 5.018, "c": 8.912, "beta": 114.9}, "sites": [["Cs", "4i", 0.2217, 0, 0.7314], ["N", "4i", 0.4553, 0, 0.5355], ["Br", "2a", 0, 0, 0]], "relaxed_in": "r²SCAN+rVV10", "starting_structure": "a calculated one from the Alexandria database"}, "ground_state": {"method": "r²SCAN+rVV10", "program": "dft", "energy_above_hull_meV_per_atom": 35}, "notes_on_the_results": {"notes": ["By their coarse meshes of k-points, the list's energies can be several meV off.", "Spins are parallel out to 1.16 Å, and opposed in half of the N–N pairs at 4.08 Å and in half at 4.87 Å. The spins form alternating (111) layers, 3.4 Å apart.", "This is the lowest state found from six collinear starts. The list's distances and energies, per N, are from rougher runs with fewer k-points, on the structure relaxed from parallel spins. With the two compared states relaxed and with the full k-points, this state lies 13.1 meV per N below parallel spins. Most of the moment lies outside the spheres of the atoms that count as magnetic, so these energies aren't couplings between those atoms' spins. In the list, the states at 0 and +31 are metals.", "In its magnetic order, a distortion strains the crystal by up to 0.4%, which is averaged out in the structure that is given.", "In r²SCAN+rVV10, a gap as narrow as this crystal's is often half the real one, or less."]}}